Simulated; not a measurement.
{"formula": "Sr2NiF6", "space_group": "P4_2/mnm", "property": "orbital make-up of the electronic states", "method": {"name": "r²SCAN+U (U = 2.4 eV on Ni), with Löwdin's projections of the states", "program": "our DFT code", "known_error": "In our tests on eleven compounds of Cr to Ni, VASP's U, which acts on other orbitals than our DFT code's, gave the d states 1 to 9 points more of the valence edge, in one made the lowest empty state another band's, and moved the d states' centre up by up to 0.4 eV and the anion's p down by up to 0.6 in the five where those were compared, while another choice of orbitals often changes a share by 10 to 60% of itself."}, "notes": ["Our DFT code projects the states on free atoms' orbitals, made orthogonal by Löwdin's method, and our own script averages over energy, so counts and shares are approximate.", "A shell's centre is the mean energy of the middle 80% of its filled states, over all its element's atoms, and its marks are the means around their 10% and 90% points. Its count includes its share of the bonds, so a formally empty shell has one too.", "What a shell has below the lowest energy that is counted, as in the 2s bands of N, O and F, is left out, so its count can be short.", "Energies are from the valence-band top, and states are counted down to −12 eV. A shell may have gaps between its marks, so its centre is a mean and needn't be a level. Weight in a distant band can pull a mark far out, and the centre too.", "The U lowers the filled states of the shell that it acts on and raises the empty ones, so these figures depend on its size.", "The shares of the highest filled and the lowest empty state are means over any states that are degenerate with them. Those within 0.3 eV can differ, since a flatter band nearby can outweigh that state.", "The rest of the states lies in shells that aren't named, such as most elements' outer s, or in no orbital, as between the atoms. Most metals' empty p shells aren't projected on, so their neighbours' counts and shares take in part of that weight.", "The empty d shell of Sr is projected on for the shares, and not for the counts.", "The d shell of Sr is wide enough to take in part of the neighbours' states, so its weight in the filled states can be too high.", "The remaining notes are on the crystal's structure and ground state.", "In our tests on five chlorides and bromides, the gap in r²SCAN with a U was up to 1.5 eV too narrow. We have tested no fluoride, whose gap may be several eV too narrow.", "r²SCAN+U can choose the wrong magnetic order, or give one to a crystal that really has none."], "caution": "The crystal's structure or ground state is in some doubt; see the notes after the results.", "values": {"filled_shells": {"Ni 3d": {"electrons_per_atom": 8.1, "centre_eV": -1.36, "lower_mark_eV": -4.2, "upper_mark_eV": -0.1}, "F 2p": {"electrons_per_atom": 5.8, "centre_eV": -2.36, "lower_mark_eV": -3.6, "upper_mark_eV": -1.2}}, "shares_within_0.3_eV_of_the_valence_band_top_percent": {"Ni 3d": 78, "F 2p": 21, "Sr 4d": 1, "the rest": 1}, "shares_within_0.3_eV_of_the_conduction_band_bottom_percent": {"Ni 3d": 88, "F 2p": 7, "Sr 4d": 2, "the rest": 3}, "shares_of_the_highest_filled_state_percent": {"Ni 3d": 76, "F 2p": 24}, "shares_of_the_lowest_empty_state_percent": {"Ni 3d": 67, "Sr 4d": 7, "F 2p": 4, "the rest": 22}, "other_spins_edge_below_the_valence_band_top_eV": 0.26, "other_spins_edge_above_the_conduction_band_bottom_eV": 0.16, "top_and_bottom_have_opposite_spins": false}, "structure": {"cell": {"a": 5.235, "c": 10.658}, "sites": [["Sr", "4e", 0, 0, 0.3346], ["Ni", "2a", 0, 0, 0], ["F", "4f", 0.2742, 0.2742, 0], ["F", "8j", 0.3202, 0.3202, 0.3554]], "relaxed_in": "r²SCAN+U (U = 2.4 eV on Ni)", "starting_structure": "a calculated one from the Alexandria database"}, "ground_state": {"method": "r²SCAN+U", "program": "our DFT code", "energy_above_hull_meV_per_atom": 118, "magnetic_order": "ferromagnetic", "kind_of_order_is_decided_in_this_method": false}, "notes_on_the_results": {"notes": ["The remaining notes are on the crystal's structure and ground state.", "The magnetic order is undecided, since the lowest states are too close to rank with confidence."]}, "run_times": {"this_property": ["Our DFT code, r²SCAN+U single point with density of states, 2 runs (18 atoms, 75 k-points, 726-point k-mesh for the density of states, spin-polarised): 29 to 37 s each on 16 vCPUs (AMD EPYC).", "Of these, the runs added for the analysis of the shells (methods run: r²SCAN+U) used 7.7 vCPU-minutes.", "Of these, the runs added for the analysis of the band edges (methods run: r²SCAN+U) used 9.9 vCPU-minutes.", "A calculation may also rest on runs that weren't added for it."]}}